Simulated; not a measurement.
{"formula": "Ga2Se2S", "space_group": "Cc", "property": "refractive index and optical absorption", "method": {"name": "r²SCAN by independent particles, moved to HSE06's gap, without excitons, local fields, phonons or spin–orbit coupling", "program": "dft", "known_error": "In our tests on 54 crystals with direct gaps over 1.2 eV, it missed the refractive index measured below the gap by 3% on average, while Abbe numbers were about a quarter too high, and absorption near the edge was often only half the measured."}, "notes": ["The onsets share the error of HSE06's gap. In our tests on 150 semiconductors to which it gave 1 to 4 eV, HSE06 missed the measured gap by 0.3 eV on average, and was up to about 1 eV too narrow in ionic ones.", "The remaining notes are on the crystal's structure and ground state.", "The gap in r²SCAN is typically 20 to 30% too narrow, by our tests."], "structure": {"cell": {"a": 11.625, "b": 6.636, "c": 7.375, "beta": 120.89}, "sites": [["Ga", "4a", 0, 0.0615, 0], ["Ga", "4a", 0.1574, 0.3972, 0.4925], ["Se", "4a", 0.0217, 0.4161, 0.1071], ["Se", "4a", 0.3595, 0.3997, 0.1147], ["S", "4a", 0.1965, 0.0894, 0.6265]], "relaxed_in": "r²SCAN", "starting_structure": "a calculated one from the Open Quantum Materials Database"}, "values": {"refractive_index_at_long_wavelengths": 2.48, "electronic_permittivity": 6.17, "refractive_index_at_589_nm": 2.65, "refractive_index_at_589_nm_by_polarisation": {"along a": 2.63, "along b": 2.64, "perpendicular to the ab plane": 2.67}, "birefringence_at_long_wavelengths": 0.035, "birefringence_at_589_nm": 0.047, "abbe_number": null, "onset_of_direct_absorption_at_1_per_μm_eV": 2.73, "onset_above_band_gap_eV": 0.13, "onset_of_direct_absorption_at_10_per_μm_eV": 3.6, "direct_absorption_at_589_nm_per_μm": 0, "efficiency_of_an_ideal_solar_cell_0.5_μm_thick_by_direct_absorption_percent": 8.3}, "ground_state": {"method": "r²SCAN", "program": "dft", "energy_above_hull_meV_per_atom": 4, "magnetic_order": "none"}, "notes_on_the_results": {"notes": ["Every transition is moved up by 0.56 eV, which makes the least direct gap 2.60 eV, as in HSE06. That is also its band gap.", "The transition across r²SCAN's least direct gap, at Γ, is allowed: its Kane energy 2|p|²/m is 2.43 eV, as a mean over polarisations.", "Some polarisation reaches 1 per μm at 2.62 eV, and at 3.03 eV all of them do, a spread of 0.41 eV. The first polarisation lies along c and the last nearly perpendicular to the bc plane, 87° apart.", "Up to 10 eV, the mean ε₂, smoothed, has peaks of 9.4 at 5.1 eV and 9.8 at 6.7 eV.", "The mean index rises by 0.1587 from 656 to 486 nm, for an Abbe number of 10.4, which doesn't count, since the crystal absorbs at or near those wavelengths.", "Sunlight (AM1.5G) offers 5.0 mA/cm² above the band gap of 2.60 eV, of which a film 500 nm thick on a mirror, with no reflection at its front, absorbs 3.9. With only the radiative loss of a perfect absorber with that gap, a film's efficiency would be 8.3%."]}, "run_times": {"this_property": ["HSE06 single point with band energies (10 atoms, 36 k-points, bands at 5 k-points): 30 s on 16 vCPUs (AMD EPYC).", "r²SCAN single point with independent-particle optics, 2 runs (10 atoms, 72 k-points): 25 s (1 k-point for the optics, 18 empty bands) and 6.4 min (46 empty bands) on 4 vCPUs (AMD EPYC).", "Together these used 35 vCPU-minutes."]}}